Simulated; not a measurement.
{"formula": "TiRhSb", "space_group": "F-43m", "property": "Seebeck coefficient against doping and temperature", "of": {"carriers": "holes"}, "method": {"name": "Boltzmann equation at a constant relaxation time, on r²SCAN's bands with spin–orbit coupling", "program": "The DFT code and BoltzTraP2 26.3.1", "known_error": "In our tests on 18 doped crystals with gaps under 1 eV in r²SCAN, it missed 76 measured coefficients by 24 μV/K in the median, and nine in ten by under 100."}, "notes": ["BoltzTraP2 interpolated the bands from 122 k-points that symmetry leaves distinct, and misses further points near the edges by about 2 meV.", "Each mass is that of one parabolic band with as many holes and the same conductivity or Seebeck coefficient. Those are of the holes alone, and count the undoped crystal's own among them.", "While one sign of carrier conducts, the coefficient depends on how the relaxation time changes with energy, and not on its length. The second set of values has scattering in proportion to the density of states, which in doped crystals missed measurements by more, nearly always falling short, and sometimes had the wrong sign.", "Doping only moves the Fermi level in the static crystal's bands, which is crude at 10²¹ per cm³. Phonon drag and polarons are left out, and whether the crystal can be so doped or so heated isn't calculated."], "caution": "Some of these results are doubtful; see the notes after them.", "values": {"net_doping_per_cm3": [1e+18, 1e+19, 1e+20, 1e+21], "seebeck_coefficient_microvolt_per_K": {"300 K": [590, 394, 209, 79], "600 K": [700, 505, 311, 145], "900 K": [250, 545, 378, 199]}, "seebeck_coefficient_with_scattering_by_density_of_states_microvolt_per_K": {"300 K": [518, 322, 146, 42], "600 K": [622, 428, 237, 84], "900 K": [104, 452, 295, 123]}, "conductivity_over_relaxation_time_1e18_per_ohm_m_s": {"300 K": [0.026, 0.26, 2.5, 23], "600 K": [0.024, 0.24, 2.4, 23], "900 K": [0.07, 0.24, 2.3, 22]}, "undoped_seebeck_coefficient_microvolt_per_K": {"600 K": -88, "900 K": 57}, "undoped_seebeck_coefficient_with_scattering_by_density_of_states_microvolt_per_K": {"600 K": -282, "900 K": -70}, "undoped_conductivity_over_relaxation_time_1e18_per_ohm_m_s": {"600 K": 0.0018, "900 K": 0.065}, "undoped_carriers_of_each_sign_per_cm3": {"600 K": 3.4e+16, "900 K": 1.5e+18}, "fermi_level_below_the_valence_band_top_eV": {"300 K": [-0.11, -0.05, 0.02, 0.15], "600 K": [-0.28, -0.16, -0.04, 0.13], "900 K": [-0.42, -0.3, -0.12, 0.09]}, "conductivity_mass_in_electron_masses": {"300 K": [1.1, 1.1, 1.1, 1.2], "600 K": [1.2, 1.2, 1.2, 1.2], "900 K": [1.2, 1.2, 1.2, 1.3]}, "seebeck_mass_in_electron_masses": {"300 K": [2.1, 2.1, 2.2, 2.7], "600 K": [2.5, 2.5, 2.6, 2.9], "900 K": [2.9, 2.9, 2.9, 3.2]}, "highest_power_factor_over_relaxation_time_1e10_W_per_m_K2_s": {"300 K": 15, "600 K": 48, "900 K": 87}, "doping_at_that_power_factor_per_cm3": {"300 K": 1e+21, "600 K": 1e+21, "900 K": 1e+21}, "seebeck_coefficient_at_that_power_factor_microvolt_per_K": {"300 K": 79, "600 K": 145, "900 K": 199}, "with_a_coefficient_of_at_least_100_microvolt_per_K": {"highest_power_factor_over_relaxation_time_1e10_W_per_m_K2_s": {"300 K": 14}, "doping_at_that_power_factor_per_cm3": {"300 K": 6e+20}, "seebeck_coefficient_at_that_power_factor_microvolt_per_K": {"300 K": 101}}, "gap_of_these_bands_eV": 0.9}, "structure": {"cell": {"a": 6.105}, "sites": [["Ti", "4a", 0, 0, 0], ["Rh", "4c", 0.25, 0.25, 0.25], ["Sb", "4b", 0.5, 0.5, 0.5]], "relaxed_in": "r²SCAN", "starting_structure": "a calculated one from the Materials Cloud three-dimensional crystals database, as copied in the data set Massive Atomic Diversity"}, "ground_state": {"method": "r²SCAN", "program": "dft", "energy_above_hull_meV_per_atom": 0, "magnetic_order": "none"}, "notes_on_the_results": {"notes": ["The undoped crystal's own electrons and holes change the coefficient by 10 μV/K or more up to 10¹⁹ per cm³ at 900 K, and the second set's often at heavier doping and lower temperature too. Those values hang on the gap, and on giving electrons and holes the same relaxation time.", "The bands have a gap of 0.90 eV, against a gap of 0.94 eV without spin–orbit coupling.", "Within 0.3 eV of their top, the valence bands have maxima at Γ (one valley, shared by 2 bands) and at Γ (one valley, 0.14 eV lower).", "The undoped values hang on the gap, and the coefficient above all on the assumption that electrons and holes have the same relaxation time. At 900 K the two sets disagree even in its sign, so the bands alone don't settle it. At 600 K they hold only for a perfect crystal, since a real one's defects can outnumber so few carriers. At 300 K the gap is too wide for the sums to give them.", "The highest power factor is sought among the dopings of 10¹⁷ to 10²¹ per cm³ that give the coefficient the carriers' own sign, and leave the Fermi level within 0.5 eV of the gap. At 300, 600 and 900 K it is still rising at one of those limits. At 300 K its coefficient is under 100 μV/K in size, so the carriers' own conduction of heat would leave a poor thermoelectric.", "The remaining notes are on the crystal's structure and ground state.", "Without spin–orbit coupling, a narrow gap in r²SCAN of a compound of Sb, Te, Hg or Tl can be too wide as well as too narrow."]}, "run_times": {"this_property": ["r²SCAN+SOC single point with band energies, 3 runs (3 atoms, 7×7×7 k-mesh): from 10 s (bands at 37 k-points) to 17 s (bands at 90 k-points) on 4 vCPUs (AMD EPYC), summing to 40 s.", "BoltzTraP2, band interpolation and Boltzmann transport (3 atoms, 16 bands, 122 irreducible k-points): 20 s on 4 vCPUs (AMD EPYC).", "BoltzTraP2, band interpolation and search for valleys (3 atoms, 16 bands, 122 irreducible k-points): 9 s on 4 vCPUs (AMD EPYC).", "Together these used 4.6 vCPU-minutes."]}}